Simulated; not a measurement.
{"formula": "C24H28B2N16O2Sr", "space_group": "P-1", "property": "orbital make-up of the electronic states", "method": {"name": "r²SCAN+rVV10, with Löwdin's projections of the states", "program": "our DFT code", "known_error": "In our tests on 61 crystals, our DFT code and VASP agreed within 0.05 eV on a centre and 1 point on a share nine times in ten, but another choice of orbitals often changes a share by 10 to 60% of itself, and typically moves a centre by 0.1 eV, or by 0.3 for an early metal's d and 0.7 for a metal's p."}, "notes": ["Our DFT code projects the states on free atoms' orbitals, made orthogonal by Löwdin's method, and our own script averages over energy, so counts and shares are approximate.", "A shell's centre is the mean energy of the middle 80% of its filled states, over all its element's atoms, and its marks are the means around their 10% and 90% points. Its count includes its share of the bonds, so a formally empty shell has one too.", "What a shell has below the lowest energy that is counted, as in the 2s bands of N, O and F, is left out, so its count can be short.", "Energies are from the valence-band top, and states are counted down to −12 eV. A shell may have gaps between its marks, so its centre is a mean and needn't be a level. Weight in a distant band can pull a mark far out, and the centre too.", "The shares of the highest filled and the lowest empty state are means over any states that are degenerate with them. Those within 0.3 eV can differ, since a flatter band nearby can outweigh that state.", "The rest of the states lies in shells that aren't named, such as most elements' outer s, or in no orbital, as between the atoms. Most metals' empty p shells aren't projected on, so their neighbours' counts and shares take in part of that weight.", "The empty d shell of Sr is projected on for the shares, and not for the counts.", "The d shell of Sr is wide enough to take in part of the neighbours' states, so its weight in the filled states can be too high.", "The remaining notes are on the crystal's structure and ground state.", "The gap in r²SCAN+rVV10 is typically 20 to 30% too narrow, by our tests."], "values": {"filled_shells": {"B 2p": {"electrons_per_atom": 1.5, "centre_eV": -6.7, "lower_mark_eV": -9.8, "upper_mark_eV": -4.3}, "C 2p": {"electrons_per_atom": 2.7, "centre_eV": -4.77, "lower_mark_eV": -9.5, "upper_mark_eV": -0.3}, "O 2p": {"electrons_per_atom": 5.1, "centre_eV": -3.47, "lower_mark_eV": -7.1, "upper_mark_eV": -1.5}, "N 2p": {"electrons_per_atom": 3.6, "centre_eV": -4.48, "lower_mark_eV": -9.8, "upper_mark_eV": -1.4}, "H 1s": {"electrons_per_atom": 0.7, "centre_eV": -6.5, "lower_mark_eV": -9.6, "upper_mark_eV": -4.5}}, "shares_within_0.3_eV_of_the_valence_band_top_percent": {"C 2p": 92, "N 2p": 7, "the rest": 1}, "shares_within_0.3_eV_of_the_conduction_band_bottom_percent": {"C 2p": 54, "N 2p": 31, "H 1s": 2, "Sr 4d": 1, "B 2p": 1, "the rest": 12}, "shares_of_the_highest_filled_state_percent": {"C 2p": 93, "N 2p": 6, "the rest": 1}, "shares_of_the_lowest_empty_state_percent": {"C 2p": 52, "N 2p": 31, "H 1s": 2, "Sr 4d": 2, "B 2p": 1, "the rest": 12}}, "structure": {"cell": {"a": 9.209, "b": 9.672, "c": 10.364, "alpha": 94.91, "beta": 106.8, "gamma": 117.22}, "sites": [["Sr", "1a", 0, 0, 0], ["B", "2i", 0.2636, 0.6243, 0.3579], ["C", "2i", 0.0159, 0.187, 0.327], ["C", "2i", 0.0522, 0.4477, 0.803], ["C", "2i", 0.0621, 0.3401, 0.3863], ["C", "2i", 0.1195, 0.3673, 0.8787], ["C", "2i", 0.1598, 0.7908, 0.2148], ["C", "2i", 0.2123, 0.3463, 0.256], ["C", "2i", 0.3043, 0.2383, 0.6727], ["C", "2i", 0.3252, 0.8507, 0.5573], ["C", "2i", 0.3664, 0.6595, 0.6255], ["C", "2i", 0.3885, 0.8847, 0.6997], ["C", "2i", 0.4034, 0.2645, 0.5913], ["C", "2i", 0.4357, 0.6942, 0.1922], ["O", "2i", 0.3095, 0.1639, 0.0235], ["N", "2i", 0.0148, 0.7827, 0.1327], ["N", "2i", 0.1112, 0.1918, 0.2453], ["N", "2i", 0.1275, 0.6541, 0.2567], ["N", "2i", 0.1886, 0.4422, 0.3407], ["N", "2i", 0.3097, 0.7051, 0.5097], ["N", "2i", 0.4066, 0.2644, 0.8084], ["N", "2i", 0.4142, 0.7642, 0.7417], ["N", "2i", 0.4298, 0.6929, 0.3215], ["H", "2i", 0.0164, 0.3842, 0.4556], ["H", "2i", 0.0796, 0.9251, 0.6626], ["H", "2i", 0.1163, 0.5663, 0.787], ["H", "2i", 0.1676, 0.2039, 0.6424], ["H", "2i", 0.2549, 0.406, 0.9383], ["H", "2i", 0.3028, 0.392, 0.2027], ["H", "2i", 0.2908, 0.8934, 0.2461], ["H", "2i", 0.2881, 0.9151, 0.4873], ["H", "2i", 0.3222, 0.6638, 0.1016], ["H", "2i", 0.346, 0.2042, 0.9465], ["H", "2i", 0.3702, 0.5492, 0.6205], ["H", "2i", 0.3698, 0.2554, 0.4811], ["H", "2i", 0.4188, 0.1963, 0.1036], ["H", "2i", 0.4128, 0.9857, 0.7738]], "relaxed_in": "r²SCAN+rVV10", "starting_structure": "a measured one from the Crystallography Open Database"}, "ground_state": {"method": "r²SCAN+rVV10", "program": "our DFT code", "energy_above_hull_meV_per_atom": 175, "magnetic_order": "none"}, "run_times": {"this_property": ["Our DFT code, r²SCAN+rVV10 single point with density of states, 2 runs (73 atoms, 36 k-points, 336-point k-mesh for the density of states): 4.6 to 5.1 min each on 16 vCPUs (AMD EPYC).", "Of these, the runs added for the analysis of the shells (methods run: r²SCAN+rVV10) used 82 vCPU-minutes.", "Of these, the runs added for the analysis of the band edges (methods run: r²SCAN+rVV10) used 73 vCPU-minutes.", "A calculation may also rest on runs that weren't added for it."]}}